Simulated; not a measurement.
{"formula": "TiAl8", "space_group": "I4/mmm", "property": "relaxed structure and formation energy", "method": {"name": "r²SCAN", "program": "dft", "known_error": "On alloys and other crystals with few anions or none in our tests, it missed measured formation enthalpies by 0.05 eV per atom and volumes by 1.5% on average. Its competing phases and elements may have used any of our builds. Put on one zero, their energies agreed within 0.13 meV per atom in nine of ten, but about one magnetic run in fifty ended in another state."}, "notes": ["A learned potential took the relaxation's first steps, and DFT finished it. No distortion of lower symmetry was looked for, except any that an order of spins or orbitals brings, so the crystal may be unstable against one.", "The hull is built from a list of measured and predicted phases of these elements, in the same method. Most of those were relaxed by a learned potential and then loosely by DFT, which in a few left the potential's cell as it was.", "In our tests the cohesive energies of 22 transition metals missed by 0.4 eV per atom on average, and a compound carries its elements' errors in proportion.", "The states at the Fermi level are averaged over about 0.1 eV.", "A label such as Al1 counts that element's sites, in the structure's order.", "The formation energy is relative to ω-Ti (lower in r²SCAN than its usual form) and fcc Al.", "Our list of phases has no other structure of this formula, so none was compared."], "values": {"formation_energy_eV_per_atom": -0.101, "energy_above_hull_meV_per_atom": 95, "cohesive_energy_eV_per_atom": 3.81, "band_gap_eV": 0.0, "states_at_fermi_level_per_eV_per_atom": 0.6, "unenhanced_sommerfeld_coefficient_mJ_per_K2_per_mol_of_atoms": 1.41, "density_g_per_cm3": 3.05, "volume_Å3_per_atom": 15.95, "magnetic_order": "none", "dimensions_of_bonding": 3, "is_polar": false, "nearest_neighbours_Å": {"Ti–Al": 2.79, "Al–Al": 2.8}, "neighbours": {"Ti": "12 Al (8 at 2.79 and 4 at 2.83 Å) [cuboctahedron]", "Al1": "2 Ti at 2.79 Å and 10 Al at 2.80 to 2.87 Å [cuboctahedron]", "Al2": "11 Al at 2.81 to 2.89 Å and 1 Ti at 2.83 Å [cuboctahedron]"}, "shortest_distances_of_other_pairs_Å": {"Ti–Ti": 3.94}, "lowest_mixture_of_other_formulas": [{"formula": "Al", "share_of_atoms": 0.556}, {"formula": "TiAl3", "space_group": "I4/mmm", "share_of_atoms": 0.444, "formation_energy_eV_per_atom": -0.44}], "energy_above_that_mixture_meV_per_atom": 95}, "structure": {"cell": {"a": 8.537, "c": 3.938}, "sites": [["Ti", "2a", 0, 0, 0], ["Al", "8h", 0.3358, 0.3358, 0], ["Al", "8i", 0.331, 0, 0]], "relaxed_in": "r²SCAN", "before_relaxation": {"source": "a calculated one from the Open Quantum Materials Database", "space_group": "I4/mmm", "cell": {"a": 8.675, "c": 3.917}, "sites": [["Ti", "2a", 0, 0, 0], ["Al", "8h", 0.3367, 0.3367, 0], ["Al", "8i", 0.3301, 0, 0]]}}, "notes_on_the_results": {"notes": ["No lower state came from starting with parallel or opposed spins."]}, "run_times": {"relaxation_and_ground_state": ["The learned potential PET-MAD, first guess at the structure, which DFT may not use (9 atoms): 10 s on 4 vCPUs (AMD EPYC).", "r²SCAN single point, 9 runs: from 4 s (9 atoms, 360 k-points, light settings) to 43 s (18 atoms, 160 k-points, spin-polarised, light settings) on 4 vCPUs, summing to 1.8 min.", "r²SCAN relaxation, 2 runs (9 atoms): 8 s (648 k-points, 4 steps) and 13 s (320 k-points, 7 steps) on 4 vCPUs.", "r²SCAN single point with band energies (9 atoms, 320 k-points, bands at 150 k-points): 9 s on 4 vCPUs (AMD EPYC).", "Together these used 9.7 vCPU-minutes."]}}